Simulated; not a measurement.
{"formula": "CaZnO2", "space_group": "P3_121", "property": "Seebeck coefficient against doping and temperature", "of": {"carriers": "holes"}, "method": {"name": "Boltzmann equation at a constant relaxation time, on r²SCAN's bands with spin–orbit coupling", "program": "The DFT code and BoltzTraP2 26.3.1", "known_error": "In our only tests with gaps over 1 eV in r²SCAN, on three oxides and TiCoSb, whose gaps reach 2.2 eV, it fell short of all 14 measured coefficients, typically by a third."}, "notes": ["BoltzTraP2 interpolated the bands from 106 k-points that symmetry leaves distinct, and misses further points near the edges by about 1 meV.", "Each mass is that of one parabolic band with as many holes and the same conductivity or Seebeck coefficient.", "The values without an axis are for grains of all orientations side by side.", "While one sign of carrier conducts, the coefficient depends on how the relaxation time changes with energy, and not on its length. The second set of values has scattering in proportion to the density of states, which in doped crystals missed measurements by more, nearly always falling short, and sometimes had the wrong sign.", "Doping only moves the Fermi level in the static crystal's bands, which is crude at 10²¹ per cm³. Phonon drag and polarons are left out, and whether the crystal can be so doped or so heated isn't calculated.", "The remaining notes are on the crystal's structure and ground state.", "The gap in r²SCAN is typically 20 to 30% too narrow, by our tests."], "caution": "Some of these results are doubtful; see the notes after them.", "structure": {"cell": {"a": 5.466, "c": 6.373}, "sites": [["Ca", "3a", 0.355, 0, "1/3"], ["Zn", "3b", 0.395, 0, "5/6"], ["O", "6c", 0.0662, 0.6669, 0.9332]], "relaxed_in": "r²SCAN", "starting_structure": "a calculated one from the Alexandria database"}, "values": {"net_doping_per_cm3": [1e+18, 1e+19, 1e+20, 1e+21], "seebeck_coefficient_microvolt_per_K": {"300 K": [782, 584, 388, 202], "600 K": [855, 656, 458, 261], "900 K": [888, 690, 491, 293]}, "seebeck_coefficient_with_scattering_by_density_of_states_microvolt_per_K": {"300 K": [679, 482, 289, 127], "600 K": [800, 602, 404, 215], "900 K": [858, 660, 462, 268]}, "seebeck_coefficient_by_axis_microvolt_per_K": {"a": {"300 K": [783, 585, 389, 204], "600 K": [857, 659, 460, 263], "900 K": [888, 690, 492, 293]}, "c": {"300 K": [780, 582, 385, 198], "600 K": [850, 652, 454, 256], "900 K": [887, 689, 490, 292]}}, "conductivity_over_relaxation_time_1e18_per_ohm_m_s": {"300 K": [0.0046, 0.046, 0.45, 4.4], "600 K": [0.0034, 0.034, 0.34, 3.3], "900 K": [0.0026, 0.026, 0.26, 2.5]}, "conductivity_over_relaxation_time_by_axis_1e18_per_ohm_m_s": {"a": {"300 K": [0.0044, 0.044, 0.44, 4.3], "600 K": [0.0034, 0.034, 0.34, 3.2], "900 K": [0.0026, 0.026, 0.26, 2.6]}, "c": {"300 K": [0.0048, 0.048, 0.48, 4.6], "600 K": [0.0034, 0.034, 0.34, 3.3], "900 K": [0.0026, 0.026, 0.26, 2.5]}}, "fermi_level_below_the_valence_band_top_eV": {"300 K": [-0.16, -0.1, -0.04, 0.03], "600 K": [-0.39, -0.27, -0.15, -0.03], "900 K": [-0.65, -0.47, -0.29, -0.1]}, "conductivity_mass_in_electron_masses": {"300 K": [6.2, 6.2, 6.2, 6.5], "600 K": [8.3, 8.3, 8.3, 8.7], "900 K": [11, 11, 11, 11]}, "seebeck_mass_in_electron_masses": {"300 K": [9.3, 9.4, 9.4, 9.8], "600 K": [8.2, 8.2, 8.2, 8.0], "900 K": [7.1, 7.1, 7.1, 6.9]}, "highest_power_factor_over_relaxation_time_1e10_W_per_m_K2_s": {"300 K": 18, "600 K": 22, "900 K": 22}, "doping_at_that_power_factor_per_cm3": {"300 K": 1e+21, "600 K": 1e+21, "900 K": 1e+21}, "seebeck_coefficient_at_that_power_factor_microvolt_per_K": {"300 K": 202, "600 K": 261, "900 K": 293}, "gap_of_these_bands_eV": 2.91}, "ground_state": {"method": "r²SCAN", "program": "dft", "energy_above_hull_meV_per_atom": 92, "magnetic_order": "none"}, "notes_on_the_results": {"notes": ["The holes are so heavy that they may hop rather than move in bands, which the calculation assumes.", "The bands have a gap of 2.91 eV, against a gap of 2.93 eV without spin–orbit coupling.", "Within 0.3 eV of their top, the valence bands have maxima at Γ (one valley), at Γ (one valley, 0.03 eV lower), at Γ (one valley, 0.14 eV lower), at A (one valley, 0.20 eV lower) and further off at other points. Valleys with a barrier of under 15 meV between them count as one.", "The highest power factor is sought among the dopings of 10¹⁷ to 10²¹ per cm³ that give the coefficient the carriers' own sign, and leave the Fermi level within 0.5 eV of the gap. At 300, 600 and 900 K it is still rising at one of those limits.", "The remaining notes are on the crystal's structure and ground state.", "Another structure of this formula, one built by analogy with a form of SrZnO₂, in space group Pnma, lies 58 meV per atom below the crystal."]}, "run_times": {"this_property": ["r²SCAN+SOC single point with band energies, 3 runs (12 atoms, 72 k-points): from 10 s (bands at 18 k-points) to 31 s (bands at 70 k-points) on 16 vCPUs (Intel Xeon), summing to 62 s.", "BoltzTraP2, band interpolation and Boltzmann transport (12 atoms, 20 bands, 106 irreducible k-points): 7 s on 4 vCPUs (AMD EPYC).", "BoltzTraP2, band interpolation and search for valleys (12 atoms, 20 bands, 106 irreducible k-points): 4 s on 4 vCPUs (AMD EPYC).", "Together these used 17 vCPU-minutes."]}}